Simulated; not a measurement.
{"material": "amorphous SiO₂/largely crystalline HfO₂ with an oxide layer of 50% Gd and 50% La, at 10.9×10¹⁴ cations/cm²", "family": "thinner and thicker dipole layers between amorphous silica and largely crystalline hafnia", "design": {"dopant": "Gd", "codopant": "La", "share": 50, "cations": 12}, "added_cations_1e14_per_cm2": {"Gd": 5.44, "La": 5.44}, "method": "Learned potentials made this structure. NEP89 quenched the two films, and PET-MAD relaxed them, and then, with every mass set to 25 u, melted the middle of the stack at 5000 K, held it at 3200 K for 4.5 ps, cooled it to 1400 K in 9 ps and then to 100 K, and relaxed it. r²SCAN in VASP at 420 eV (PAW, Γ point, dipole correction) then relaxed it for up to 12 steps, towards 0.12 eV/Å. Atoms tagged 0 stayed where the potentials put them, and those tagged 2 moved as one body. A threshold shift is the vacuum step of a blank, which is the same stack with a layer of HfO₂, less this stack's. The learned potential is poor for open 4f shells, so it melted Y in place of Gd, and only the DFT relaxation tells the two apart. There Gd is trivalent, with its 4f electrons held in the core, so their levels are left out of the gap. Our DFT code has no PAW file of Eu, Gd or Yb with 4f in the core, so VASP calculated these cells. The undoped ones are our DFT code's. The blank's layer has as many cations as this one. What HSE06 adds to the blank is taken from a blank with eight. No cell was tested for whether bonds still join the silica to the hafnia.", "check_against_measurements": "At this dose the method failed its check. With La, Al and Y, mean shifts from the blank were 0.37 V off, where predicting no shift gives 0.29, though the three came out in the measured order. From the stack with no layer, which wasn't the check's zero, they were 0.20 V off. The measured values were interpolated or scaled from other doses, and the other elements and quantities are unchecked at this one. Measured with Gd alone, in other stacks: about −0.35 V from a cap of unknown dose, though +0.11 V without the gate's silicon overlayer (Caraveo-Frescas et al., Applied Physics Letters, 2012). Measured with La alone, in other stacks: −55 mV for each 10¹⁴/cm² (Suarez-Segovia et al., IEEE Electron Device Letters), and −0.35 V from a cap of unknown dose (Sato et al., VLSI Symposium 2008).", "limits": "There is no silicon channel, gate metal or fixed charge, and the layer was put at the interface by hand. The potentials have no explicit long-range electrostatics. PET-MAD's energies favour large dipoles more than r²SCAN's do, so it probably exaggerates differences between layers. The slab's free faces can set its gap. The melt's height is fixed by an assumed volume for each oxide, which the added thickness mostly repeats.", "note": "This is one small glass. Its step scatters from glass to glass by 0.6 to 1.2 V, depending on the layer, so only the mean of many is a prediction. A state's shares are of its weight inside VASP's PAW spheres, and another division would give other shares.", "zero_of_the_shifts": "The blank only adds HfO₂ to HfO₂, which should shift nothing, yet its vacuum step lies 0.41 ± 0.05 V from that of the stack with no layer, for an unknown cause. So the zero of these shifts is unsure by about that much, and those from the blank were mostly more negative than the measured ones.", "threshold_shift_of_all_cells_V": {"mean": -0.717, "standard_error": 0.077, "cells": 127, "mean_from_the_stack_with_no_layer": -0.307}, "r2SCAN": {"vacuum_step_hafnia_less_silica_eV": -0.901, "slab_gap_eV": 4.28, "highest_filled_state_shares": {"Si": 0.0, "O": 0.9, "Hf": 0.02, "La": 0.04, "Gd": 0.04}, "lowest_empty_state_shares": {"Si": 0.04, "O": 0.19, "Hf": 0.08, "La": 0.45, "Gd": 0.24}, "threshold_shift_V": -1.092, "largest_force_left_eV_per_angstrom": 1.053, "dopants": {"Gd": {"effective_coordination_number": 5.45, "oxygen_bond_angstrom": 2.284, "share_of_its_oxygens_on_Si": 0.25, "share_of_its_oxygens_on_Hf": 0.67}, "La": {"effective_coordination_number": 5.75, "oxygen_bond_angstrom": 2.423, "share_of_its_oxygens_on_Si": 0.39, "share_of_its_oxygens_on_Hf": 0.61}}, "Si_O_Si_bridges": 42, "oxygens_on_one_Si": 13, "O_O_bonds": 0}, "structure_from_the_learned_potentials": {"cell_angstrom": [10.5, 10.5, 31.0], "elements": "Si Si Si O O Si O Si O O O O O Si O Si O Si O O O Si O O Si O O O O O Si Si Si O Si Si O Si O O O O Si O Si O O O O O Si Si O O O Si Si O O O Si O O Si O O O O O O O O O O Hf O Hf Hf Hf O O Hf O O O O O O Hf Hf O Hf Hf O O Hf Hf O O Hf Hf Hf O O O Hf O Hf O Hf Hf O O O O O Hf O O Hf O O O O O O O O O O Hf O O O O O Hf O O Hf O O O Hf La La O O O O O O Gd O O La Gd O O Gd O La La Gd La O O O Gd O Gd O O O", "tags": "011111111000010101011101111100100011001111100111110000000001000010010111211122221121122112212122121221212111221211121122111121211211222121222221111111111111111111111111111111", "positions_angstrom": [[6.223, 4.49, 6.572], [5.815, 4.272, 9.582], [8.23, 2.747, 10.68], [2.531, 2.954, 11.056], [9.426, 8.499, 12.969], [2.654, 4.437, 10.342], [1.302, 4.608, 9.394], [0.064, 9.689, 12.894], [0.154, 7.374, 10.939], [4.187, 0.811, 5.922], [7.568, 8.087, 6.024], [6.368, 3.982, 8.1], [7.666, 4.291, 5.825], [9.271, 7.283, 11.842], [9.73, 7.758, 7.505], [3.532, 1.809, 11.605], [4.166, 2.169, 8.116], [5.766, 9.127, 11.82], [9.373, 4.705, 7.759], [8.618, 2.522, 12.223], [2.439, 0.74, 12.195], [2.766, 9.659, 12.36], [4.89, 8.663, 6.377], [0.183, 9.924, 11.266], [9.45, 5.694, 14.435], [6.455, 5.679, 9.978], [8.075, 7.484, 10.755], [6.653, 10.161, 10.86], [3.679, 10.112, 8.216], [10.27, 10.38, 7.232], [7.404, 0.067, 9.428], [9.988, 9.17, 8.246], [6.169, 7.696, 6.833], [6.127, 0.39, 8.397], [6.663, 7.235, 9.95], [3.736, 6.27, 16.716], [9.416, 6.224, 5.475], [9.2, 7.764, 5.97], [9.438, 3.627, 10.037], [4.19, 4.372, 9.683], [2.685, 7.576, 16.792], [5.5, 7.844, 10.906], [0.99, 8.724, 10.467], [8.571, 9.499, 8.923], [10.389, 3.931, 8.772], [4.335, 6.141, 15.223], [8.249, 1.38, 9.788], [6.656, 3.248, 10.549], [2.684, 5.524, 11.51], [1.558, 9.079, 13.335], [9.216, 4.729, 6.129], [3.746, 9.859, 6.595], [6.428, 7.874, 8.456], [5.076, 3.48, 5.967], [2.205, 9.547, 6.055], [0.645, 10.102, 5.899], [0.906, 2.618, 6.23], [0.977, 9.071, 8.866], [0.717, 1.18, 5.427], [9.009, 5.999, 12.822], [3.995, 2.358, 6.496], [5.842, 6.102, 6.534], [2.51, 2.918, 6.104], [4.596, 0.791, 8.878], [4.33, 1.014, 10.426], [0.59, 2.769, 7.85], [10.373, 3.712, 5.553], [2.511, 8.783, 10.988], [10.183, 8.895, 5.204], [0.554, 5.446, 14.339], [4.361, 9.515, 12.542], [2.744, 5.058, 17.181], [9.778, 4.686, 23.974], [4.802, 9.946, 18.352], [8.073, 5.06, 20.072], [0.263, 8.654, 18.528], [1.029, 0.551, 24.267], [6.278, 8.459, 25.364], [2.774, 3.213, 25.366], [6.278, 9.933, 23.974], [7.999, 4.849, 18.112], [9.97, 1.926, 21.676], [6.277, 1.961, 23.781], [1.082, 0.748, 22.136], [8.262, 1.932, 17.433], [4.526, 1.916, 25.739], [1.028, 1.921, 25.739], [4.49, 0.826, 22.145], [4.463, 10.094, 20.407], [9.778, 3.215, 25.366], [2.779, 9.936, 23.98], [9.781, 7.392, 21.728], [6.275, 3.212, 25.366], [4.16, 1.78, 16.83], [1.028, 7.169, 25.74], [9.781, 8.464, 25.368], [4.072, 1.903, 14.774], [2.778, 1.963, 23.781], [8.04, 10.247, 15.388], [4.528, 0.549, 24.266], [4.525, 5.798, 24.259], [9.178, 3.648, 17.072], [6.281, 7.21, 23.777], [4.504, 6.14, 21.918], [8.024, 1.916, 25.737], [1.222, 9.937, 19.768], [2.29, 6.154, 19.944], [2.736, 2.164, 21.638], [8.029, 7.166, 25.733], [1.027, 5.802, 24.263], [6.258, 7.505, 21.687], [1.024, 4.363, 25.792], [8.044, 1.195, 22.043], [9.894, 6.223, 20.054], [4.422, 8.623, 21.929], [4.526, 4.357, 25.787], [0.839, 4.653, 20.55], [2.409, 3.478, 19.904], [9.784, 1.965, 23.782], [2.778, 8.462, 25.366], [2.801, 0.85, 20.095], [1.039, 3.285, 22.022], [1.6, 0.263, 17.786], [9.494, 3.598, 20.592], [8.026, 4.359, 25.788], [1.019, 6.021, 22.156], [9.78, 9.936, 23.979], [8.042, 6.031, 22.102], [0.277, 4.398, 18.209], [6.277, 4.683, 23.974], [2.735, 7.467, 21.56], [8.223, 8.61, 21.638], [4.529, 7.164, 25.733], [2.776, 7.213, 23.779], [9.788, 7.215, 23.78], [0.888, 8.565, 21.405], [8.026, 5.798, 24.262], [2.928, 8.741, 19.897], [2.775, 4.685, 23.977], [8.028, 0.548, 24.266], [4.53, 9.606, 25.791], [8.026, 9.608, 25.792], [1.03, 9.611, 25.796], [6.082, 2.226, 21.677], [0.347, 2.755, 13.969], [4.527, 4.895, 19.874], [8.873, 6.834, 15.403], [4.863, 6.379, 17.868], [7.815, 9.663, 18.098], [5.669, 8.933, 16.214], [2.57, 3.28, 14.494], [6.087, 1.681, 15.011], [6.367, 0.705, 17.019], [10.012, 0.669, 19.994], [6.737, 9.041, 13.082], [2.131, 2.705, 17.644], [7.93, 10.285, 20.208], [6.52, 6.448, 19.966], [10.127, 0.472, 13.727], [6.138, 8.114, 18.246], [6.658, 3.764, 20.558], [2.741, 5.573, 13.729], [9.78, 0.043, 16.982], [1.08, 6.647, 18.123], [7.445, 0.93, 13.447], [6.173, 8.935, 20.258], [4.591, 2.195, 12.738], [3.196, 0.213, 14.815], [3.34, 9.741, 16.741], [0.181, 2.325, 16.216], [7.283, 8.3, 14.982], [6.074, 1.05, 20.078], [4.379, 3.323, 21.679], [8.985, 4.21, 15.046]]}, "structure_after_r2SCAN": {"cell_angstrom": [10.5, 10.5, 31.0], "elements": "Si Si Si O O Si O Si O O O O O Si O Si O Si O O O Si O O Si O O O O O Si Si Si O Si Si O Si O O O O Si O Si O O O O O Si Si O O O Si Si O O O Si O O Si O O O O O O O O O O Hf O Hf Hf Hf O O Hf O O O O O O Hf Hf O Hf Hf O O Hf Hf O O Hf Hf Hf O O O Hf O Hf O Hf Hf O O O O O Hf O O Hf O O O O O O O O O O Hf O O O O O Hf O O Hf O O O Hf La La O O O O O O Gd O O La Gd O O Gd O La La Gd La O O O Gd O Gd O O O", "tags": "011111111000010101011101111100100011001111100111110000000001000010010111211122221121122112212122121221212111221211121122111121211211222121222221111111111111111111111111111111", "positions_angstrom": [[6.223, 4.49, 6.572], [5.77, 4.258, 9.565], [8.192, 2.767, 10.666], [2.329, 2.972, 10.82], [9.221, 8.762, 12.809], [2.595, 4.491, 10.212], [1.252, 4.726, 9.281], [-0.031, 9.837, 12.776], [0.102, 7.531, 10.954], [4.187, 0.811, 5.922], [7.568, 8.087, 6.024], [6.368, 3.982, 8.1], [7.666, 4.291, 5.825], [9.195, 7.451, 11.789], [9.73, 7.758, 7.505], [3.394, 1.945, 11.468], [4.166, 2.169, 8.116], [5.684, 9.054, 11.748], [9.373, 4.705, 7.759], [8.532, 2.591, 12.226], [2.455, 0.887, 12.309], [2.787, 9.783, 12.689], [4.89, 8.663, 6.377], [0.176, 10.101, 11.169], [9.677, 5.784, 14.342], [6.419, 5.646, 10.004], [8.005, 7.489, 10.701], [6.66, 10.076, 10.833], [3.679, 10.112, 8.216], [10.27, 10.38, 7.232], [7.401, 0.044, 9.424], [9.988, 9.17, 8.246], [6.169, 7.696, 6.833], [6.127, 0.39, 8.397], [6.59, 7.204, 9.93], [3.513, 6.239, 16.454], [9.416, 6.224, 5.475], [9.2, 7.764, 5.97], [9.439, 3.601, 10.03], [4.146, 4.361, 9.598], [2.455, 7.509, 16.584], [5.363, 7.811, 10.802], [1.04, 8.843, 10.505], [8.571, 9.499, 8.923], [10.389, 3.931, 8.772], [4.21, 6.221, 14.987], [8.225, 1.355, 9.852], [6.612, 3.221, 10.512], [2.687, 5.561, 11.378], [1.327, 9.178, 13.355], [9.216, 4.729, 6.129], [3.746, 9.859, 6.595], [6.428, 7.874, 8.456], [5.076, 3.48, 5.967], [2.205, 9.547, 6.055], [0.645, 10.102, 5.899], [0.906, 2.618, 6.23], [0.977, 9.071, 8.866], [0.717, 1.18, 5.427], [8.901, 6.286, 12.911], [3.995, 2.358, 6.496], [5.842, 6.102, 6.534], [2.51, 2.918, 6.104], [4.596, 0.791, 8.878], [4.306, 1.122, 10.408], [0.59, 2.769, 7.85], [10.373, 3.712, 5.553], [2.487, 8.936, 11.193], [10.183, 8.895, 5.204], [0.654, 5.251, 13.853], [4.422, 9.762, 12.376], [2.56, 4.957, 16.737], [9.596, 4.661, 23.598], [4.69, 9.784, 18.046], [7.878, 5.014, 19.802], [-0.009, 8.7, 18.309], [0.847, 0.526, 23.891], [6.096, 8.434, 24.988], [2.592, 3.188, 24.99], [6.096, 9.908, 23.599], [7.867, 4.959, 17.815], [9.798, 1.932, 21.318], [6.096, 1.936, 23.406], [0.901, 0.715, 21.751], [8.021, 1.942, 17.176], [4.344, 1.891, 25.363], [0.846, 1.896, 25.363], [4.33, 0.764, 21.794], [4.298, 10.017, 20.079], [9.596, 3.19, 24.991], [2.597, 9.911, 23.605], [9.612, 7.335, 21.368], [6.093, 3.186, 24.99], [3.961, 1.426, 16.398], [0.846, 7.144, 25.364], [9.599, 8.439, 24.992], [3.961, 1.597, 14.41], [2.596, 1.938, 23.405], [7.956, 10.17, 15.132], [4.346, 0.524, 23.89], [4.344, 5.773, 23.884], [8.998, 3.637, 16.874], [6.099, 7.184, 23.401], [4.298, 6.089, 21.601], [7.842, 1.891, 25.362], [1.053, 9.951, 19.525], [2.067, 6.126, 19.569], [2.563, 2.13, 21.264], [7.847, 7.141, 25.357], [0.845, 5.778, 23.888], [6.047, 7.454, 21.359], [0.842, 4.338, 25.417], [7.867, 1.203, 21.687], [9.694, 6.19, 19.69], [4.218, 8.556, 21.577], [4.344, 4.332, 25.412], [0.687, 4.614, 20.126], [2.271, 3.421, 19.527], [9.602, 1.94, 23.407], [2.597, 8.437, 24.99], [2.665, 0.798, 19.758], [0.872, 3.251, 21.608], [1.438, 0.231, 17.492], [9.3, 3.583, 20.257], [7.844, 4.334, 25.413], [0.825, 5.981, 21.789], [9.598, 9.911, 23.604], [7.881, 5.97, 21.755], [0.112, 4.334, 17.943], [6.095, 4.658, 23.598], [2.521, 7.414, 21.184], [8.051, 8.537, 21.321], [4.347, 7.139, 25.357], [2.595, 7.188, 23.404], [9.607, 7.19, 23.404], [0.701, 8.528, 21.083], [7.845, 5.773, 23.886], [2.725, 8.726, 19.566], [2.593, 4.66, 23.602], [7.846, 0.523, 23.89], [4.348, 9.581, 25.415], [7.844, 9.583, 25.416], [0.848, 9.586, 25.42], [5.908, 2.155, 21.307], [0.124, 2.827, 13.75], [4.313, 4.837, 19.582], [9.481, 6.92, 15.493], [4.614, 6.296, 17.633], [7.713, 9.554, 17.78], [5.709, 8.769, 15.927], [2.368, 2.866, 14.598], [5.941, 1.505, 14.608], [6.232, 0.537, 16.686], [9.868, 0.73, 19.615], [6.634, 8.73, 12.981], [1.986, 2.688, 17.174], [7.798, 10.222, 19.884], [6.307, 6.358, 19.697], [9.979, 0.604, 13.604], [6.064, 7.958, 17.96], [6.48, 3.668, 20.175], [3.015, 4.938, 13.542], [9.65, 0.08, 16.772], [0.651, 6.704, 17.69], [7.424, 0.72, 13.187], [6.013, 8.875, 19.971], [4.301, 2.671, 12.586], [3.247, -0.26, 14.335], [3.147, 9.63, 16.544], [-0.071, 2.324, 16.002], [7.44, 8.125, 14.842], [5.886, 0.969, 19.718], [4.212, 3.248, 21.345], [8.978, 4.399, 14.94]]}, "run_times": ["melt and quench of 2 cells with the learned potential PET-MAD, 64 runs (174 atoms): 2,532 to 4,941 s each on 4 vCPUs (AMD EPYC, Intel Xeon).", "r²SCAN relaxation in VASP, 127 runs (174 atoms): 2,236 to 8,205 s each on 16 vCPUs (AMD EPYC, Intel Xeon).", "HSE06 single point in VASP, 4 runs (174 atoms): 1,864 to 2,504 s each on 16 vCPUs (AMD EPYC, Intel Xeon)."]}